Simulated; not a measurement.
{"formula": "MgTl2Po2", "space_group": "Ibam", "property": "orbital make-up of the electronic states", "method": {"name": "r²SCAN+rVV10, with Löwdin's projections of the states", "program": "our DFT code", "known_error": "In our tests on 61 crystals, our DFT code and VASP agreed within 0.05 eV on a centre and 1 point on a share nine times in ten, but another choice of orbitals often changes a share by 10 to 60% of itself, and typically moves a centre by 0.1 eV, or by 0.3 for an early metal's d and 0.7 for a metal's p."}, "notes": ["Our DFT code projects the states on free atoms' orbitals, made orthogonal by Löwdin's method, and our own script averages over energy, so counts and shares are approximate.", "A shell's centre is the mean energy of the middle 80% of its filled states, over all its element's atoms, and its marks are the means around their 10% and 90% points. Its count includes its share of the bonds, so a formally empty shell has one too.", "Energies are from the valence-band top, and states are counted down to −17 eV. A shell may have gaps between its marks, so its centre is a mean and needn't be a level. Weight in a distant band can pull a mark far out, and the centre too.", "The shares of the highest filled and the lowest empty state are means over any states that are degenerate with them. Those within 0.3 eV can differ, since a flatter band nearby can outweigh that state.", "The rest of the states lies in shells that aren't named, such as most elements' outer s, or in no orbital, as between the atoms. Most metals' empty p shells aren't projected on, so their neighbours' counts and shares take in part of that weight.", "These states are calculated without spin–orbit coupling, which would split Po 6p and Tl 6p, and could mix or swap the make-up of the band edges.", "The remaining notes are on the crystal's structure and ground state.", "Nearly all the compounds of Po from which the hull is built are copies of like elements' compounds, so a missing competing phase is likelier than usual.", "The ground state's two gaps alone don't show whether spin–orbit coupling has inverted the bands.", "Without spin–orbit coupling, the gap in r²SCAN+rVV10 of a compound of Pb, Bi or Po can be far wider than the real one, as it is in PbTe and Bi₂Te₃.", "With spin–orbit coupling a gap in r²SCAN+rVV10 is usually too narrow, unless the bands are inverted, so it needn't be nearer the real one than the gap without."], "values": {"filled_shells": {"Tl 6s": {"electrons_per_atom": 1.9, "centre_eV": -5.08, "lower_mark_eV": -6.0, "upper_mark_eV": -1.0}, "Tl 6p": {"electrons_per_atom": 1.2, "centre_eV": -2.9, "lower_mark_eV": -11.1, "upper_mark_eV": -0.8}, "Po 6p": {"electrons_per_atom": 4.6, "centre_eV": -1.73, "lower_mark_eV": -4.4, "upper_mark_eV": -0.5}}, "shares_within_0.3_eV_of_the_valence_band_top_percent": {"Po 6p": 70, "Tl 6s": 18, "Tl 6p": 9, "the rest": 3}, "shares_within_0.3_eV_of_the_conduction_band_bottom_percent": {"Tl 6p": 69, "Po 6p": 9, "Tl 6s": 1, "the rest": 21}, "shares_of_the_highest_filled_state_percent": {"Po 6p": 69, "Tl 6s": 18, "Tl 6p": 10, "the rest": 3}, "shares_of_the_lowest_empty_state_percent": {"Tl 6p": 67, "Po 6p": 10, "the rest": 23}}, "structure": {"cell": {"a": 7.308, "b": 14.062, "c": 7.001}, "sites": [["Mg", "4a", 0, 0, 0.25], ["Tl", "8j", 0.1738, 0.3629, 0], ["Po", "8j", 0.2149, 0.1203, 0]], "relaxed_in": "r²SCAN+rVV10", "starting_structure": "a guess, made by putting other elements into another crystal's structure, with its cell estimated from like compounds, by learned potentials and a fit to DFT's volumes"}, "ground_state": {"method": "r²SCAN+rVV10", "program": "our DFT code", "energy_above_hull_meV_per_atom": 18, "magnetic_order": "none"}, "run_times": {"this_property": ["Our DFT code, r²SCAN+rVV10 single point with density of states (10 atoms, 4×4×4 k-mesh, 9×9×9 k-mesh for the density of states): 44 s on 16 vCPUs (Intel Xeon)."]}}